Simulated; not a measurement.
{"material": "amorphous Ge₂₈Se₆₂S₁₀", "nominal_atomic_percent": {"Ge": 28.0, "S": 10.0, "Se": 62.0}, "how_its_cells_were_made": "A learned potential (a NEP) cooled 6 melts of about 100 atoms (starting temperature 1200 K) at 0.7 K/ps, under 0.3 GPa, and another, PET-MAD, annealed them. VASP, in r²SCAN+rVV10 without spin, then relaxed each glass's atoms and volume at 0 K. The melts were cooled under a load, which was chosen to bring six trial glasses near their measured densities. So fast a quench leaves more disorder than a real glass has, and the composition may really crystallise or unmix.", "cell": "Number 3 of 6. One cell's values scatter about the glass's.", "atoms_in_the_cell": {"Ge": 28, "S": 10, "Se": 62}, "structure": {"method": "A learned potential's quench, last relaxed in r²SCAN+rVV10 by our DFT code.", "cubic_cell_side_angstrom": 14.635, "positions_angstrom": {"Ge": [[10.46, 12.23, 7.91], [5.4, 6.28, 0.19], [6.97, 13.38, 13.08], [14.18, 0.84, 1.62], [2.68, 11.87, 7.68], [7.12, 3.16, 0.46], [11.65, 7.72, 1.65], [10.82, 5.75, 11.42], [5.0, 1.79, 13.3], [8.63, 2.16, 3.57], [8.28, 3.81, 6.05], [3.16, 6.14, 4.6], [0.65, 4.14, 6.39], [6.04, 2.61, 8.46], [1.38, 3.48, 3.02], [1.32, 11.66, 14.36], [1.13, 12.5, 3.13], [3.99, 0.38, 8.21], [4.39, 11.84, 1.8], [13.2, 6.37, 7.56], [12.17, 9.14, 8.1], [9.26, 13.09, 4.83], [8.02, 5.55, 9.17], [10.3, 10.01, 3.16], [3.42, 5.15, 12.86], [12.81, 4.29, 1.39], [9.39, 12.39, 10.81], [4.43, 8.41, 3.1]], "S": [[0.24, 11.16, 1.59], [12.13, 8.78, 3.58], [5.18, 7.08, 4.75], [11.63, 10.79, 6.7], [8.06, 2.26, 7.61], [11.46, 3.96, 12.68], [13.41, 5.15, 5.74], [7.21, 5.3, 1.04], [3.45, 5.25, 0.46], [10.35, 14.02, 6.57]], "Se": [[1.66, 7.42, 10.34], [11.6, 12.75, 9.94], [4.41, 13.19, 6.77], [2.16, 7.72, 3.12], [1.3, 13.95, 13.66], [3.27, 9.61, 7.22], [9.17, 10.74, 12.51], [0.53, 12.33, 6.75], [4.7, 14.11, 12.83], [5.38, 6.42, 12.46], [5.75, 8.42, 1.14], [5.93, 4.59, 9.75], [10.78, 12.31, 3.19], [7.88, 11.34, 5.69], [3.01, 9.34, 10.83], [6.84, 11.08, 12.45], [5.79, 0.65, 9.73], [3.6, 4.11, 3.52], [0.04, 10.51, 12.68], [8.22, 7.69, 10.24], [14.36, 8.45, 7.52], [7.89, 6.0, 6.82], [5.12, 2.02, 1.04], [9.17, 2.3, 1.26], [3.23, 2.88, 12.12], [9.79, 9.07, 1.03], [7.66, 0.04, 4.11], [12.35, 2.17, 2.34], [10.84, 5.5, 1.85], [8.25, 9.54, 4.23], [0.08, 5.37, 2.34], [13.27, 7.76, 14.58], [1.51, 2.05, 1.15], [13.38, 4.26, 13.7], [7.7, 13.77, 0.65], [4.52, 10.61, 3.85], [12.67, 7.29, 11.01], [8.62, 14.44, 11.71], [12.76, 10.0, 13.89], [0.84, 10.93, 4.9], [4.6, 9.26, 9.13], [11.0, 7.17, 7.52], [8.36, 11.62, 8.81], [8.91, 6.85, 12.33], [4.17, 2.41, 7.01], [10.3, 3.06, 5.01], [11.95, 9.47, 10.48], [2.3, 5.84, 6.78], [3.12, 13.69, 2.54], [13.69, 14.39, 14.19], [0.77, 2.27, 4.98], [1.44, 6.4, 12.41], [2.39, 12.43, 9.98], [14.01, 5.12, 9.47], [6.85, 3.59, 4.19], [6.76, 11.92, 1.7], [3.52, 10.76, 14.48], [1.91, 0.05, 9.32], [9.96, 4.3, 9.72], [7.11, 2.75, 12.76], [0.23, 3.12, 8.46], [14.21, 14.2, 3.62]]}}, "density": {"method": "The volume that VASP's r²SCAN+rVV10 gave after the learned potential's quench.", "known_error": "It was about 4% under the measured density in 32 chalcogenide glasses and films.", "g_per_cm3": 3.84}, "thermal_conductivity": {"method": "Calculated by the harmonic theory of Allen and Feldman, in r²SCAN+rVV10 without spin, by our plane-wave PAW DFT code. That relaxed the cell's atoms again at its volume, to 0.003 eV/Å, and found its force constants by perturbation theory, at 300 eV and Γ. They were interpolated to 4×4×4 wavevectors, with the long-ranged forces of the Born charges. A mode's diffusivity sums its couplings to the others by the heat flux, and we gave that sum's delta function a Gaussian's standard deviation of 0.44 meV, which is four spacings of the lower half of the modes. The modes have Bose–Einstein statistics, and the structure is frozen at every temperature. Anharmonicity, the long free paths of sound waves, any electrons' heat and a film's interfaces are left out.", "known_error": "It usually reads low, and it failed its check on changes. For about 35 chalcogenide glasses and films at room temperature, it gave a median of about 0.75 of the measured value, and 0.6 to 1.15 for eight in ten. Most bulk selenides read about 0.7, as did Ge₂Sb₂Te₅, the best-measured film, while one laboratory's films and two Te-rich glasses mostly read high. It followed the changes among bulk Ge–Ga–Se glasses, but among like tellurides it did worse than assuming none. Other temperatures are unchecked, and many such glasses soften or crystallise below 600 K.", "at_300_k_w_per_m_k": 0.132, "along_x_y_and_z_at_300_k_w_per_m_k": [0.103, 0.156, 0.138], "by_temperature_w_per_m_k": {"100 K": 0.117, "150 K": 0.125, "200 K": 0.129, "250 K": 0.131, "300 K": 0.132, "400 K": 0.134, "500 K": 0.134, "600 K": 0.135}}, "dielectric_response": {"method": "Perturbation theory in r²SCAN+rVV10 by our DFT code, on one shifted k-point, with the ions' part from the harmonic modes at Γ. One soft mode can dominate that part in a cell.", "known_error": "These weren't checked against measurements, and defect levels in a quenched cell's gap can inflate them. In 99 chalcogenide cells the electronic constant was a median 6% above that of a method in VASP, and the static one 9%.", "electronic_dielectric_constant": 5.48, "static_dielectric_constant": 7.09, "mean_born_charges_e": {"Ge": 2.33, "S": -1.33, "Se": -0.84}}, "run_times": ["r²SCAN+rVV10 relaxation, perturbation theory with a field and Allen–Feldman sums in our DFT code (100 atoms): 1,158 s on 16 vCPUs (AMD EPYC)."]}